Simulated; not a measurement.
{"formula": "LuFeB4", "space_group": "Pbam", "property": "magnetocrystalline anisotropy and orbital moments", "method": {"name": "r²SCAN with spin–orbit coupling, in the projected form, by second variation, summed by tetrahedra, without the spins' canting", "program": "dft", "known_error": "On 20 ferromagnetic metals in our tests, given their measured structures and orders, it had the measured easy direction for 16 and the anisotropy constant within a factor of two for 10, but another order can reverse its sign. r²SCAN has no unique form for spins that can tilt. On 60 random magnets with small cells, in the DFT code but with smearing, older PAW data and coarser k-meshes, the spin–orbit part in its multicollinear form, which we trust less, differed from the projected form's by a median of 21%, and had the other sign for 6."}, "notes": ["The anisotropy is for 0 K, and includes the dipolar energy. We haven't tested the orbital moments against measurements.", "The remaining notes are on the crystal's structure and ground state.", "r²SCAN can give a metal moments that are too large, or that the real one lacks, and can choose the wrong order."], "caution": "The crystal's structure or ground state is in some doubt; see the notes after the results.", "values": {"anisotropy_constant_MJ_per_m3": 0.86, "anisotropy_energy_meV_per_magnetic_atom": 0.29, "easy_axis": "c", "hard_axis": "a", "direction_is_clear_of_the_k_point_error": true, "orbital_moments_μB": {"spins along c": {"Fe": 0.048}, "spins along b": {"Fe": 0.026}}}, "structure": {"cell": {"a": 5.825, "b": 11.262, "c": 3.338}, "sites": [["Lu", "4g", 0.1274, 0.1498, 0], ["Fe", "4g", 0.1293, 0.4143, 0], ["B", "4h", 0.0227, 0.6924, 0.5], ["B", "4h", 0.1133, 0.5473, 0.5], ["B", "4h", 0.1373, 0.9682, 0.5], ["B", "4h", 0.2162, 0.8155, 0.5]], "relaxed_in": "r²SCAN", "starting_structure": "a calculated one from the Materials Project"}, "ground_state": {"method": "r²SCAN", "program": "dft", "energy_above_hull_meV_per_atom": 0, "magnetic_order": "antiferromagnetic", "kind_of_order_is_decided_in_this_method": false}, "notes_on_the_results": {"notes": ["In the calculated order, spins are parallel out to 4.14 Å, and opposed in all of the Fe–Fe pairs at 4.71 Å and in none at 4.73 Å. The real crystal's pattern can be another.", "Spin–orbit coupling is added to the collinear state by second variation. In r²SCAN the spin moments within atomic spheres are Fe ±1.43 μB.", "The easiest direction is c. Spins along b cost 0.295 meV per magnetic atom more, and along a, the hardest, 0.398. The barrier between the first two is K = 0.86 MJ/m³, to within about 0.01 from the k-points and how they are summed.", "In meV per magnetic atom, the energy along b less that along c is made of +0.288 from spin–orbit coupling in second variation with smearing, −0.003 from removing the smearing and +0.009 from the dipolar fields between the atoms (without a sample's shape). Half the change in each element's spin–orbit energy is Lu +0.037, Fe +0.255, B +0.000. That splits what two elements cause together equally between them, and would add up to the first part if second order were exact.", "Orbital moments are means over a site's atoms, projected on orthogonalised (Löwdin) atomic orbitals, in second variation, and positive where parallel to the atom's spin.", "The dipolar part is summed over the spin density of the run without spin–orbit coupling. It leaves out each atom's field on itself, taking an atom to be all the points that lie nearest to it.", "In its projected form, r²SCAN sees the spin density only along the direction that is being tested, so a tilt of the spins away from that direction has no exchange field. Symmetry lets the spins cant when they lie along some of these directions. The projected form leaves out the energy of that canting, which can exceed the whole anisotropy, and reverse its sign.", "The finest k-mesh has 1,728 points. The directions' energies are summed on it by tetrahedra, which have no smearing but converge more slowly with the k-mesh. The density, the spin and orbital moments and the elements' shares have a Gaussian smearing of 0.1 eV. The PAW data and the cutoff, of 561 eV, are the defaults of the DFT code.", "The remaining notes are on the crystal's structure and ground state.", "The magnetic order is undecided, since the lowest states are too close to rank with confidence."]}, "run_times": {"this_property": ["r²SCAN single point (24 atoms, 216 k-points, spin-polarised): 84 s on 8 vCPUs (Intel Xeon).", "NumPy and SciPy, dipolar sum over the spin density: 17 s on 8 vCPUs (Intel Xeon).", "r²SCAN single point with force-theorem magnetic anisotropy, continued from the converged state (24 atoms, 216 k-points, 1,728-point k-mesh for the non-self-consistent bands, spin-polarised): 19 min on 8 vCPUs (Intel Xeon).", "Together these used 2.8 vCPU-hours."]}}